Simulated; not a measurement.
{"formula": "BaMn2V2O8", "space_group": "R-3", "property": "relaxed structure and formation energy", "method": {"name": "r²SCAN+U (U = 1.7 eV on Mn and 1 eV on V)", "program": "dft", "known_error": "On oxides and halides with a U in our tests, it missed measured formation enthalpies by 0.03 eV per atom and volumes by 1% on average. Its competing phases and elements may have used any of our builds. Put on one zero, their energies agreed within 0.13 meV per atom in nine of ten, but about one magnetic run in fifty ended in another state."}, "notes": ["A learned potential took the relaxation's first steps, and DFT finished it. No distortion of lower symmetry was looked for, except any that an order of spins or orbitals brings, so the crystal may be unstable against one.", "The hull is built from a list of measured and predicted phases of these elements, in the same method. Most of those were relaxed by a learned potential and then loosely by DFT, which in a few left the potential's cell as it was.", "The energies of the metals with a U, and of O₂, F₂ and Cl₂, each have a shift that is fitted to measured formation enthalpies.", "A label such as O1 counts that element's sites, in the structure's order.", "The formation energy is relative to bcc Ba, Mn's fitted energy, V's fitted energy and O₂'s fitted energy.", "In our tests on oxides of divalent Mn or Ni, the gap in r²SCAN with a U was mostly too narrow, by up to 1.8 eV.", "r²SCAN+U can choose the wrong magnetic order, or give one to a crystal that really has none."], "structure": {"cell": {"a": 5.184, "c": 22.312}, "sites": [["Ba", "3a", 0, 0, 0], ["Mn", "6c", 0, 0, 0.1739], ["V", "6c", 0, 0, 0.4211], ["O", "6c", 0, 0, 0.3468], ["O", "18f", -0.003, 0.3548, 0.7781]], "relaxed_in": "r²SCAN+U (U = 1.7 eV on Mn and 1 eV on V)", "before_relaxation": {"source": "a calculated one from the Open Quantum Materials Database", "space_group": "R-3", "cell": {"a": 5.158, "c": 21.923}, "sites": [["Ba", "3a", 0, 0, 0], ["Mn", "6c", 0, 0, 0.1745], ["V", "6c", 0, 0, 0.4193], ["O", "6c", 0, 0, 0.3428], ["O", "18f", 0.003, 0.3559, 0.7766]]}}, "values": {"formation_energy_eV_per_atom": -2.574, "energy_above_hull_meV_per_atom": 12, "band_gap_eV": 2.5, "gap_is_direct": false, "least_direct_gap_eV": 2.51, "density_g_per_cm3": 4.58, "volume_Å3_per_atom": 13.32, "magnetic_order": "antiferromagnetic", "kind_of_order_is_decided_in_this_method": true, "net_moment_μB_per_formula_unit": 0.0, "dimensions_of_bonding": 3, "is_polar": false, "nearest_neighbours_Å": {"V–O": 1.66, "Mn–O": 2.14, "Ba–O": 3.0}, "neighbours": {"Ba": "12 O (6 at 3.00 and 6 at 3.01 Å) [BaO₁₂ cuboctahedron]", "Mn": "6 O (3 at 2.14 and 3 at 2.19 Å) [MnO₆ octahedron, angles 84 to 97°]", "V": "4 O (1 at 1.66 and 3 at 1.74 Å) [VO₄ tetrahedron]", "O1": "1 V at 1.66 Å and 3 Ba at 3.01 Å", "O2": "1 V at 1.74 Å, 2 Mn at 2.14 and 2.19 Å and 1 Ba at 3.00 Å"}, "shortest_distances_of_other_pairs_Å": {"Mn–Mn": 3.01, "Mn–V": 3.39, "V–V": 3.52, "Ba–V": 3.58, "Ba–Mn": 3.88}, "lowest_mixture_of_other_formulas": [{"formula": "Mn3V2O8", "space_group": "Cmce", "share_of_atoms": 0.667, "formation_energy_eV_per_atom": -2.3, "structure_is_from": "the Materials Project"}, {"formula": "Ba3V2O8", "space_group": "R-3m", "share_of_atoms": 0.333, "formation_energy_eV_per_atom": -3.077, "structure_is_from": "the Materials Project"}], "energy_above_that_mixture_meV_per_atom": -14}, "measured": ["Measured on BaMn2V2O8 (I41/acd): volume 13.03 Å³/atom (diffraction)."], "notes_on_the_results": {"notes": ["Through its 12 O, Ba shares faces with 2 Mn, edges with 6 Ba and 6 V, and corners with 6 Mn. Through its 6 O, Mn shares a face with 1 Ba, edges with 3 Mn, and corners with 3 Ba and 6 V. Through its 4 O, V shares edges with 3 Ba, and corners with 6 Mn.", "The crystal lies 12 meV per atom above another structure of this formula, a measured one (COD 2002586) in space group I4_1/acd. That structure has a formation energy of −2.586 eV per atom and 13.3 Å³ per atom, and is listed with 52 atoms in its primitive cell. On its own mesh of k-points, that structure's gap is 2.5 eV in r²SCAN+U (a full calculation may find another magnetic order, and a gap that differs by about 1 eV).", "Occupations of the d shells' natural orbitals, out of 1 for each spin, with U = 1.7 eV on Mn and 1 eV on V: Mn, majority 0.99 × 3, 0.97 × 2 and minority 0.10 × 2, 0.03 × 3; V, 0.37, 0.34 × 2, 0.30 × 2 in both spins.", "The band gap is indirect, from a point near k = (0.33, 0.34, 0.36) to the zone-boundary point k = (0.5, 0, 0.5). The least direct gap lies at a point near k = (0.65, −0.31, 0.23). Here k is in the reciprocal axes of the conventional cell."]}, "run_times": {"relaxation_and_ground_state": ["The learned potential PET-OMat, first guess at the structure, which DFT may not use (13 atoms): 12 s on 4 vCPUs (AMD EPYC).", "r²SCAN+U single point, 5 runs (spin-polarised): from 7 s (13 atoms, 32 k-points, light settings) to 12 s (26 atoms, 16 k-points, light settings) on 4 vCPUs (AMD EPYC), summing to 47 s.", "r²SCAN+U single point, 6 runs (spin-polarised): from 6 s (26 atoms, 16 k-points, light settings) to 9 s (13 atoms, 196 k-points) on 16 vCPUs (AMD EPYC), summing to 45 s.", "r²SCAN+U relaxation, 2 runs (13 atoms, 49 k-points, spin-polarised): 7 s (6 steps) and 12 s (7 steps) on 16 vCPUs (AMD EPYC).", "r²SCAN+U single point with band energies, 3 runs (13 atoms, 196 k-points, spin-polarised): from 16 s (bands at 45 k-points) to 19 s (bands at 70 k-points) on 16 vCPUs (AMD EPYC), summing to 53 s.", "Together these used 35 vCPU-minutes."]}}